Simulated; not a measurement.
{"material": "I4/mmm Pt₂Si(101) on Pnma PtGe(011)", "family": "joints between two conductors", "design": {"substrate": "PtGe", "film": "Pt2Si", "fit": 1}, "method": "One abrupt interface between two stoichiometric slabs in vacuum, at 0 K, with the film strained to the substrate. Indices are on the axes of each space group's standard setting. Each crystal was relaxed beforehand in r²SCAN+rVV10 in VASP. The learned potential PET-MAD ranked its faces and endings, and with D3 chose the arrangement, and but for magnetic metals and some other magnets set the film's thinning and inner displacements and each slab's far face, which DFT holds as they are. r²SCAN+rVV10 in our DFT code (PAW, 480 eV, dipole correction) relaxed up to 6 Å on each side of the interface, and the same atoms of each slab alone, for up to three pairs of endings. The values are those of the pair with the highest work of separation less the cost of its two cuts, which is the potential's less what the bare slabs gain in DFT.", "check_against_measurements": {"summary": "The works were compared with published values for 30 pairs. The 6 pairs of solid elements, whose values rest on estimated surface energies, were 0.27 J/m² off (root mean square), but the 24 of a metal on a carbide, nitride or boride, mostly measured as liquid drops and then raised by 28% (the median by which the solid metals' calculated surface energies exceed their liquids' measured surface tensions), were 1.3 J/m² too high on average, and their differences hardly beat predicting none (1.15 against 1.26 J/m²). The work functions of 41 faces, nearly all of elements, were 0.31 eV off, and 0.11 eV too low on average. Works between other compounds, and the distance, are unchecked. About a fifth of the library was added after this comparison: most of its magnets, ordered alloys and semimetals, every crystal of over 24 atoms, and those with Pr, Nd or a noble gas.", "properties": {"work of separation": {"bar": "missed, with an error in a change of 1.18 J/m², against a bar of 0.45 and 1.44 for predicting no change", "least_change_taken_as_resolved": "1.45 J/m²"}, "contact potential": {"bar": "missed, with an error in a change of 0.41 eV, against a bar of 0.30 and 0.82 for predicting no change", "least_change_taken_as_resolved": "0.45 eV"}}}, "warnings": ["Nothing tests how far the two crystals would react in time, or whether this interface could be grown. Other faces, endings or oxygen contents can give very different values."], "substrate": {"formula": "PtGe", "space_group": "Pnma", "lattice_lengths_A": [5.757, 3.713, 6.092], "face": "(011)", "cells_in_the_ending": 1, "outer_planes_before_relaxing": "Ge₂, Pt₂ at 0.9 Å, Pt₂ at 1.3 Å, Ge₂ at 2.1 Å", "on_the_relaxed_bare_face": "each element's outermost atom lies at a depth of 0.0 Å for Ge and 1.1 Å for Pt", "bare_work_function_eV": 4.89}, "film": {"formula": "Pt2Si", "space_group": "I4/mmm", "lattice_lengths_A": [3.938, 3.938, 5.954], "face": "(101)", "cells_in_the_ending": 1, "outer_planes_before_relaxing": "Pt, Si at 0.8 Å, Pt at 1.6 Å", "on_the_relaxed_bare_face": "each element's outermost atom lies at a depth of 0.0 Å for Pt and 0.6 Å for Si", "note": "The lattice lengths are the unstrained crystal's, and the bare levels the strained film's.", "bare_work_function_eV": 4.95}, "fit": "6 cells of Pt₂Si(101) on 2 of PtGe(011), with [10-1] along [01-1], in 82.1 Å² and 136 atoms; the film is strained by −0.1% and −2.5% in the plane and +1.8% along its normal", "values": {"work_of_separation_J_per_m2": 1.95, "shortest_distance_across_A": 2.5, "contact_potential_eV": 0.07}, "standard_errors": {}, "definitions": {"work_of_separation_J_per_m2": "The energy to part the interface into two relaxed slabs, with the film still strained.", "shortest_distance_across_A": "The shortest distance between an atom of the substrate and one of the film.", "contact_potential_eV": "The film's work function less the substrate's, on the bare faces that join."}, "search": ["the learned potential PET-MAD, with D3's dispersion, relaxed 32 placings, and has a work of separation of 2.24 J/m² for this one", "PtGe ends, before relaxing and in one cell of its face, in Ge₂, Pt₂ at 0.9 Å, Pt₂ at 1.3 Å, Ge₂ at 2.1 Å", "Pt₂Si ends, before relaxing and in one cell of its face, in Pt, Si at 0.8 Å, Pt at 1.6 Å"], "other_endings": [], "bonding": "shortest distance across 2.50 Å (Pt–Ge, the film's atom first); contacts within 1.17 times their covalent radii and 0.7 Å of both atoms' shortest: Pt–Ge 9.7 per nm² at 2.50–2.79 Å, Si–Ge 1.2 per nm² at 2.67 Å, Pt–Pt 11.0 per nm² at 2.80–3.13 Å", "structure": {"cell_A": [[0.0, 7.134, 0.0], [-11.514, 0.0, 0.0], [0.0, 0.0, 38.4]], "symbols": "Ge Ge Pt Pt Pt Pt Ge Ge Ge Ge Pt Pt Pt Pt Ge Ge Ge Ge Pt Pt Pt Pt Ge Ge Ge Ge Pt Pt Pt Pt Ge Ge Ge Ge Pt Pt Pt Pt Ge Ge Ge Ge Pt Pt Pt Pt Ge Ge Ge Ge Pt Pt Pt Pt Ge Ge Ge Ge Pt Pt Pt Pt Ge Ge Pt Si Pt Pt Si Pt Pt Si Pt Pt Si Pt Pt Si Pt Pt Si Pt Pt Si Pt Pt Si Pt Pt Si Pt Pt Si Pt Pt Si Pt Pt Si Pt Pt Si Pt Pt Si Pt Pt Si Pt Pt Si Pt Pt Si Pt Pt Si Pt Pt Si Pt Pt Si Pt Pt Si Pt Pt Si Pt Pt Si Pt Pt Si Pt", "substrate_atoms": 64, "positions_from_the_learned_potential_A": [[-0.99, 3.07, 6.95], [-1.88, 6.64, 6.95], [-2.88, 1.64, 7.88], [-0.0, 5.21, 7.89], [-2.82, 4.55, 8.1], [-5.81, 0.99, 8.1], [-4.69, 3.09, 8.9], [-3.94, 6.66, 8.9], [-1.12, 4.9, 10.05], [-1.76, 1.34, 10.05], [-2.92, 3.41, 10.95], [-11.48, 6.98, 10.95], [-2.87, 6.4, 11.24], [-5.76, 2.83, 11.24], [-4.69, 4.93, 12.16], [-3.95, 1.36, 12.16], [-1.07, 6.81, 13.19], [-1.81, 3.24, 13.19], [-2.88, 5.35, 14.08], [-11.51, 1.78, 14.07], [-2.86, 1.17, 14.4], [-5.78, 4.76, 14.41], [-4.66, 6.85, 15.31], [-3.98, 3.29, 15.25], [-1.08, 1.55, 16.37], [-1.83, 5.11, 16.39], [-2.91, 0.07, 17.31], [-11.49, 3.64, 17.25], [-2.84, 2.99, 17.4], [-5.82, 6.72, 17.48], [-4.77, 1.72, 18.33], [-3.9, 5.12, 18.36], [-6.75, 3.07, 6.95], [-7.64, 6.64, 6.95], [-8.64, 1.64, 7.88], [-5.76, 5.21, 7.89], [-8.58, 4.55, 8.1], [-0.06, 0.99, 8.1], [-10.45, 3.09, 8.9], [-9.7, 6.66, 8.9], [-6.88, 4.9, 10.05], [-7.51, 1.34, 10.05], [-8.67, 3.41, 10.95], [-5.72, 6.98, 10.95], [-8.63, 6.4, 11.24], [-0.0, 2.83, 11.24], [-10.44, 4.93, 12.16], [-9.7, 1.36, 12.16], [-6.83, 6.81, 13.19], [-7.57, 3.24, 13.19], [-8.64, 5.35, 14.1], [-5.74, 1.78, 14.07], [-8.61, 1.2, 14.42], [-0.0, 4.73, 14.39], [-10.41, 6.86, 15.24], [-9.72, 3.28, 15.34], [-6.85, 1.66, 16.37], [-7.57, 5.24, 16.4], [-8.68, 0.27, 17.24], [-5.73, 3.81, 17.21], [-8.55, 3.18, 17.57], [-0.05, 6.57, 17.38], [-10.53, 1.56, 18.35], [-9.67, 5.3, 18.34], [-6.38, 6.16, 31.45], [-8.29, 4.94, 30.89], [-8.29, 0.22, 29.93], [-8.29, 4.99, 28.34], [-8.29, 0.19, 27.49], [-6.37, 6.09, 26.66], [-8.29, 0.07, 25.01], [-6.37, 5.96, 24.18], [-8.27, 4.7, 23.34], [-6.35, 5.87, 21.71], [-4.53, 4.59, 20.89], [-8.26, 6.85, 19.94], [-8.3, 2.59, 31.45], [-10.21, 1.37, 30.89], [-10.21, 3.78, 29.93], [-10.21, 1.42, 28.34], [-10.21, 3.76, 27.49], [-8.29, 2.52, 26.66], [-10.21, 3.63, 25.01], [-8.3, 2.39, 24.18], [-10.21, 1.13, 23.33], [-8.3, 2.29, 21.69], [-6.44, 1.03, 20.85], [-10.21, 3.51, 20.03], [-10.21, 6.16, 31.45], [-0.62, 4.94, 30.89], [-0.62, 0.22, 29.93], [-0.62, 4.99, 28.34], [-0.62, 0.19, 27.49], [-10.21, 6.09, 26.66], [-0.62, 0.07, 25.01], [-10.21, 5.95, 24.18], [-0.62, 4.73, 23.31], [-10.18, 5.84, 21.71], [-8.19, 4.6, 20.86], [-0.63, 7.11, 20.04], [-0.62, 2.59, 31.45], [-2.54, 1.37, 30.89], [-2.54, 3.78, 29.93], [-2.54, 1.42, 28.34], [-2.54, 3.76, 27.49], [-0.62, 2.52, 26.66], [-2.54, 3.63, 25.01], [-0.61, 2.4, 24.17], [-2.53, 1.17, 23.32], [-0.59, 2.36, 21.7], [-10.17, 1.02, 20.89], [-2.54, 3.56, 20.1], [-2.54, 6.16, 31.45], [-4.46, 4.94, 30.89], [-4.46, 0.22, 29.93], [-4.46, 4.99, 28.34], [-4.46, 0.19, 27.49], [-2.54, 6.09, 26.66], [-4.45, 0.07, 25.01], [-2.53, 5.97, 24.17], [-4.45, 4.7, 23.33], [-2.55, 5.94, 21.72], [-0.62, 4.77, 20.78], [-4.43, 7.06, 20.04], [-4.46, 2.59, 31.45], [-6.38, 1.37, 30.89], [-6.38, 3.78, 29.93], [-6.37, 1.42, 28.34], [-6.37, 3.76, 27.49], [-4.45, 2.52, 26.66], [-6.37, 3.63, 25.01], [-4.46, 2.39, 24.18], [-6.39, 1.15, 23.35], [-4.5, 2.29, 21.71], [-2.51, 1.2, 20.81], [-6.43, 3.24, 19.84]], "relaxed_positions_A": [[-0.99, 3.07, 6.95], [-1.88, 6.64, 6.95], [-2.88, 1.64, 7.88], [-0.0, 5.21, 7.89], [-2.82, 4.55, 8.1], [-5.81, 0.99, 8.1], [-4.69, 3.09, 8.9], [-3.94, 6.66, 8.9], [-1.12, 4.9, 10.05], [-1.76, 1.34, 10.05], [-2.92, 3.41, 10.95], [-11.48, 6.98, 10.95], [-2.87, 6.4, 11.24], [-5.76, 2.83, 11.24], [-4.69, 4.93, 12.16], [-3.95, 1.36, 12.16], [-1.07, 6.81, 13.19], [-1.81, 3.24, 13.19], [-2.85, 5.34, 14.07], [-11.53, 1.77, 14.07], [-2.89, 1.16, 14.39], [-5.76, 4.75, 14.4], [-4.64, 6.83, 15.3], [-3.97, 3.27, 15.24], [-1.08, 1.52, 16.39], [-1.83, 5.08, 16.39], [-2.92, 0.05, 17.29], [-11.48, 3.62, 17.25], [-2.85, 2.97, 17.39], [-5.77, 6.67, 17.47], [-4.76, 1.7, 18.33], [-3.89, 5.08, 18.36], [-6.75, 3.07, 6.95], [-7.64, 6.64, 6.95], [-8.64, 1.64, 7.88], [-5.76, 5.21, 7.89], [-8.58, 4.55, 8.1], [-0.06, 0.99, 8.1], [-10.45, 3.09, 8.9], [-9.7, 6.66, 8.9], [-6.88, 4.9, 10.05], [-7.51, 1.34, 10.05], [-8.67, 3.41, 10.95], [-5.72, 6.98, 10.95], [-8.63, 6.4, 11.24], [-0.0, 2.83, 11.24], [-10.44, 4.93, 12.16], [-9.7, 1.36, 12.16], [-6.83, 6.81, 13.19], [-7.57, 3.24, 13.19], [-8.61, 5.34, 14.1], [-5.77, 1.77, 14.08], [-8.63, 1.19, 14.42], [0.02, 4.72, 14.4], [-10.42, 6.84, 15.24], [-9.73, 3.26, 15.35], [-6.84, 1.62, 16.41], [-7.58, 5.19, 16.43], [-8.67, 0.19, 17.2], [-5.74, 3.75, 17.17], [-8.6, 3.11, 17.59], [-0.07, 6.54, 17.38], [-10.55, 1.5, 18.35], [-9.68, 5.28, 18.35], [-6.38, 6.19, 31.5], [-8.3, 4.97, 30.94], [-8.3, 0.25, 29.98], [-8.3, 5.03, 28.39], [-8.3, 0.23, 27.54], [-6.38, 6.13, 26.71], [-8.3, 0.1, 25.06], [-6.38, 5.99, 24.21], [-8.28, 4.73, 23.37], [-6.36, 5.87, 21.72], [-4.55, 4.57, 20.93], [-8.28, 6.84, 19.94], [-8.3, 2.63, 31.5], [-10.22, 1.41, 30.94], [-10.22, 3.82, 29.98], [-10.21, 1.46, 28.39], [-10.21, 3.79, 27.54], [-8.29, 2.56, 26.71], [-10.21, 3.67, 25.06], [-8.3, 2.42, 24.21], [-10.22, 1.17, 23.38], [-8.32, 2.28, 21.7], [-6.44, 1.03, 20.85], [-10.23, 3.47, 20.01], [-10.22, 6.19, 31.5], [-0.62, 4.97, 30.94], [-0.62, 0.25, 29.98], [-0.62, 5.03, 28.39], [-0.62, 0.23, 27.54], [-10.21, 6.13, 26.71], [-0.62, 0.1, 25.06], [-10.21, 5.99, 24.2], [-0.62, 4.76, 23.36], [-10.18, 5.82, 21.72], [-8.2, 4.58, 20.87], [-0.63, 7.12, 20.06], [-0.62, 2.63, 31.5], [-2.54, 1.41, 30.94], [-2.54, 3.82, 29.98], [-2.54, 1.46, 28.39], [-2.54, 3.79, 27.54], [-0.62, 2.56, 26.71], [-2.54, 3.67, 25.06], [-0.62, 2.44, 24.21], [-2.53, 1.21, 23.36], [-0.59, 2.39, 21.72], [-10.18, 1.0, 20.94], [-2.54, 3.57, 20.11], [-2.54, 6.19, 31.5], [-4.46, 4.97, 30.94], [-4.46, 0.25, 29.98], [-4.46, 5.03, 28.39], [-4.46, 0.23, 27.54], [-2.54, 6.13, 26.71], [-4.46, 0.1, 25.06], [-2.54, 6.0, 24.21], [-4.45, 4.74, 23.38], [-2.56, 5.96, 21.74], [-0.63, 4.77, 20.8], [-4.43, 7.03, 20.03], [-4.46, 2.63, 31.5], [-6.38, 1.41, 30.94], [-6.38, 3.82, 29.98], [-6.38, 1.46, 28.39], [-6.38, 3.79, 27.54], [-4.46, 2.56, 26.71], [-6.38, 3.67, 25.06], [-4.46, 2.43, 24.2], [-6.39, 1.18, 23.37], [-4.51, 2.27, 21.71], [-2.51, 1.2, 20.82], [-6.44, 3.24, 19.84]], "largest_force_eV_per_A": 0.018}, "run_times": ["structure search with the learned potential PET-MAD and D3 (136 atoms): 289 s on 16 vCPUs (AMD EPYC).", "r²SCAN+rVV10 relaxation of a slab in our DFT code, 3 runs (64 to 136 atoms): 63 to 256 s each on 16 vCPUs (AMD EPYC, Intel Xeon).", "r²SCAN+rVV10 single point of a slab in our DFT code (136 atoms): 192 s on 60 vCPUs (AMD EPYC).", "r²SCAN+rVV10 single point of a slab in our DFT code, 2 runs (64 to 72 atoms): 75 to 114 s each on 16 vCPUs (AMD EPYC)."]}